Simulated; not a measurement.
{"formula": "KCu3S2", "space_group": "C2/m", "property": "the band gap in LAK, TASK, mTASK or HLE17, semilocal stand-ins for a hybrid", "method": {"name": "a meta-GGA made for gaps, starting from the crystal as relaxed in r²SCAN", "program": "VASP 6.6.1", "settings": {"functional": "LAK"}, "run_in": "LAK", "in_general": "Each meta-GGA is self-consistent on the ground state's structure and magnetic order, without spin–orbit coupling. In our tests against measured gaps, mean errors for s–p semiconductors and wide-gap insulators were: TASK +0.1 and −0.5 eV, mTASK +0.4 and +0.5, LAK −0.2 and −2.4, HLE17 −0.3 and −1.7, and r²SCAN −0.6 and −2.5. All were low for oxides with empty d shells, and TASK averaged −0.7 in oxides and fluorides. VASP gives the levels, and our own scripts find the band edges. Any check in GPAW calls Libxc through a wrapper of our own for LAK and HLE17, and makes some of its PAW files afresh."}, "structure": {"cell": {"a": 14.52, "b": 3.869, "c": 8.246, "beta": 113.04}, "sites": [["K", "4i", 0.1338, 0, 0.0434], ["Cu", "4i", 0.0649, 0, 0.4115], ["Cu", "4i", 0.31, 0, 0.5799], ["Cu", "4i", 0.4061, 0, 0.3614], ["S", "4i", 0.1935, 0, 0.691], ["S", "4i", 0.4774, 0, 0.7589]], "relaxed_in": "r²SCAN", "starting_structure": "a measured one from the Crystallography Open Database"}, "values": {"band_gap_in_LAK_in_eV": 0.97, "excess_of_the_least_direct_gap_over_the_band_gap_in_LAK_in_eV": 0.07}, "notes_on_the_results": {"notes": ["Band gap in LAK, by VASP, on the structure that r²SCAN gave: 0.97 eV, indirect, from the zone-boundary point k = (1, 0, −0.5) to Γ. The least direct gap is 1.04 eV, at Γ. Here k is in the reciprocal axes of the conventional cell.", "Band gap in r²SCAN itself, by our DFT code in the ground state: 0.77 eV, indirect, from the zone-boundary point k = (1, 0, −0.5) to Γ."]}, "run_times": {"this_calculation": ["VASP, LAK ground state and band-edge search (12 atoms, 96 k-points): 12 min on 16 vCPUs (AMD EPYC)."]}}